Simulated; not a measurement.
{"formula": "Cs4Mg3H10", "space_group": "Cmce", "property": "point defect", "of": {"defect": "Mg vacancy", "site": ["Mg", "8f", 0, 0.1168, 0.8441]}, "method": {"name": "r²SCAN supercell at one k-point, searched from several starting structures in PBEsol, corrected for its size, and set against HSE06's band edges", "program": "VASP 6.6.1, with our DFT code for the band edges and the permittivity, and pydefect 0.10.1 for the correction"}, "notes": ["The remaining notes are on the crystal's structure and ground state.", "The measured crystal that matches it was made under high pressure, and may be only metastable at normal pressure.", "The gap in r²SCAN is typically 20 to 30% too narrow, by our tests."], "caution": "Some of these results are doubtful; see the notes after them.", "values": {"host_band_gap_eV": 4.27, "stable_charges": [2, 0, -2], "transition_levels": [{"charges": "+2/0", "above_valence_band_eV": 1.94, "below_conduction_band_eV": 2.33}, {"charges": "0/-2", "above_valence_band_eV": 3.01, "below_conduction_band_eV": 1.26}], "formation_energy_with_fermi_level_at_valence_band_top_eV": {"+2": -1.74, "+1": 0.95, "0": 2.14, "-1": 5.69, "-2": 8.15}, "formation_energy_with_fermi_level_in_mid_gap_eV": 2.14, "growth_for_these_energies": {"chemical_potentials_from_elements_at_0_K_eV": {"Mg": 0.0}, "in_equilibrium_with": ["elemental Cs", "elemental Mg"]}}, "structure": {"cell": {"a": 6.236, "b": 14.729, "c": 13.708}, "sites": [["Cs", "8f", 0, 0.0464, 0.3609], ["Cs", "8f", 0, 0.2459, 0.1056], ["Mg", "4a", 0, 0, 0], ["Mg", "8f", 0, 0.1168, 0.8441], ["H", "8e", 0.25, 0.3918, 0.25], ["H", "8f", 0, 0.0235, 0.1416], ["H", "8f", 0, 0.2553, 0.3535], ["H", "16g", 0.2056, 0.0945, 0.9603]], "relaxed_in": "r²SCAN", "starting_structure": "a measured one, of the deuterated compound, from the Crystallography Open Database"}, "ground_state": {"method": "r²SCAN", "program": "our DFT code", "energy_above_hull_meV_per_atom": 0, "magnetic_order": "none"}, "notes_on_the_results": {"notes": ["Charges from +2 to −2 were calculated, in a supercell of 102 atoms whose images lie 11.9 Å apart. There, at one mean-value k-point, away from Γ, VASP relaxed 35 defect structures with PBEsol, and then, with r²SCAN, the best at each charge that the defect held. A relaxation stops, often at its first step in the second functional, once it is predicted to gain under 4 meV more in the first or 8 meV in the second, and that gain is counted. One that runs out of steps may have up to 50 meV left. The size correction (after Kumagai and Oba) uses a static permittivity of 7.1 to 9.8 by axis. Of two sites it is on the one that is lowest at a charge of −2, by 0.02 eV in PBEsol. Its other charges were started only there, and on another site its levels may differ.", "Aligned by the mean electrostatic potential, HSE06's valence-band top lies 0.42 eV below r²SCAN's, and its conduction-band bottom 0.11 eV above r²SCAN's, whose gap is 3.75 eV with the supercell's settings. Unless it is said below, a deep level stays put while those edges move, so its depth changes by that edge's shift.", "The level (+2/0) takes more than one electron at once (negative U), and there the charge +1 lies 0.75 eV higher. The level (0/−2) takes more than one electron at once (negative U), and there the charge −1 lies 0.54 eV higher.", "At a charge of −2, its 6 nearest H (at first 1.89 to 2.08 Å away) move about 0.4 Å outwards. At a charge of 0, one H atom nearby moves 2.1 Å, into the empty site, and then has 1 H at 0.77 Å. At a charge of +2, one H atom nearby moves 2.5 Å, into the empty site, and then has 1 H at 0.78 Å, while one other H atom moves 2.4 Å, and 4 atoms have between them formed 2 H–H bonds of 0.78 Å.", "By these energies the crystal can't form from H₂ at 1000 K and 1 bar (−0.71 eV for H), so the growth that needs the least of that gas is taken, whether or not it is the best.", "At a charge of 0 or above, the vacancy's holes can bond the anions around it in many ways. So further starting structures brought those anions together, or moved one towards the empty site. The most promising new structures, if any, were also relaxed in r²SCAN, and count where it finds them clearly lower. A still lower one isn't ruled out. Not every starting structure settled in the search for a distortion that traps a hole at a charge of −2, so a lower state at a charge of −1 may have been missed.", "With the Fermi level less than 0.87 eV above the valence-band top, or less than 0.19 eV below the conduction-band bottom, its energy is below zero, so it would form until it had pushed the Fermi level back.", "Only the nearest neighbours are listed, so longer bonds may be left out. HSE06 often makes so wide a gap too narrow, by a few tenths of an eV or, in the widest, by over 2 eV, so levels may lie further from one edge or both than is given, and one just inside the true gap may be missed. The edges' error also passes into the formation energies of charged states, and of those with a shallow or localised carrier."], "on_the_method": {"known_error": "This sort of defect wasn't checked systematically, but donors' levels deeper than 0.1 eV were 0.4 eV from measured ones on average, and anion vacancies' 0.6 eV; formation energies were 0.5 eV off for Schottky and Frenkel pairs, nearly all in halides, and a like calculation of neutral oxygen vacancies was 0.8 eV off."}}, "run_times": {"this_property": ["Our DFT code, r²SCAN single point (34 atoms, 16 k-points): 19 s on 4 vCPUs (Intel Xeon).", "Our DFT code, HSE06 single point with band energies (34 atoms, 12 k-points, bands at 2 k-points): 2.5 min on 16 vCPUs (AMD EPYC).", "Our DFT code, r²SCAN single point with band energies (34 atoms, 40 k-points, bands at 4 k-points): 7 s on 16 vCPUs (AMD EPYC).", "Our DFT code, r²SCAN DFPT Γ-point phonons, permittivity and Born charges with their ground state (34 atoms, 16 k-points, further k-points of its own for the field's response): 74 s on 16 vCPUs (AMD EPYC).", "pydefect, finite-size charge corrections, 56 runs: 2 to 11 s each on 4 vCPUs, summing to 3.5 min.", "Its runs, timed or not, include those on the perfect crystal, and any on an element, but not those behind its hull of competing phases."]}}